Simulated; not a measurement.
{"step": "H2* → 2 H*", "covered_by": "Cl*, 14 in the cell, or 9.6 a nm²", "face": "θ-CuAl₂(001)", "about": "Part of a network of reactions for the thermal atomic layer deposition of CuAl2 on itself. The slab was cut from the crystal at rev-vdW-DF2's lattice (a = 6.044, c = 4.870 Å), and is 7.1 Å thick, with its lowest 55% of atoms held and Al outermost. In rev-vdW-DF2 it had the lowest surface energy of 29 endings of 9 low-index faces that aren't polar, each in its smallest cell, at chemical potentials midway between those of the film's equilibria with its two neighbouring solids. In rev-vdW-DF2's tests of this slab with Cl, CO and an adatom, a finer k-mesh than the energies' moved an energy of adsorption by up to 0.07 eV (5.8%), a wider cell (where the site was the same) by 0.02 eV (1.8%), and more held layers by 0.10 eV (8.0%), where the percentages are of those energies' mean size. The film is taken to be this form of the crystal, though it may grow in another, or be amorphous.", "method": "Plane-wave PAW DFT in our DFT code. rev-vdW-DF2 made the structures and vibrations, from starts that learned potentials proposed, and r²SCAN+rVV10, optB88-vdW and RPBE are single points on those structures. optB88-vdW is close kin to rev-vdW-DF2, so their agreement shows little. RPBE has no dispersion, so it binds large fragments too weakly, to the slab and to each other. A star marks what is adsorbed. Energies are electronic, with no zero-point energy unless they say so. PET-MAD ran with D3 dispersion. The slab is Al64Cu24, with its lowest 48 atoms held, in a cell of 1.46 nm² by 22.5 Å, with a dipole correction. Its k-mesh is 3×3 for structures and 3×3 for energies, which are extrapolated from a Gaussian smearing of 0.2 eV. Each energy had a search for lower electronic states. rev-vdW-DF2's also tested for a magnet, and the other methods have spin only where it found one. In a bond or a structure the slab's atoms are marked (s) and the layer's (l), and z is from the slab's highest atom under the layer alone. Atoms count as bonded within 1.22 times the sum of their covalent radii plus 0.1 Å, and hollows of different stacking aren't told apart. Wavenumbers are with the slab held still, so by the reduced mass the stretch of a bond to one of its atoms is too low, by up to about half where that atom is much the lighter. The layer is held still too, so the stretch of a heavy atom's bond to one of its light atoms can be several times too low. The layer's copies are spectators, and whatever the equation names is added to them. Every structure has that same count, which stay whole on the slab but are arranged anew, and its energy is taken against the layer alone, as its own search arranged it, which needn't be the lowest way. What is added can squeeze the spectators into the rest of a small cell, which can cost more than on a wide face at this coverage. Only a metal atom that is added, bare or in a complex, may bond to spectators, and not if one of its ligands is their like. Any other bond to one counts as another species, and so as another step. Whether such a layer would form, or last at a process's temperature, isn't tested here. Each reactant and product is at its lowest found, in a cell of its own with the whole layer. But H2* was sought by landing the free molecule, so a lower form may lie behind a barrier. A path may pass through such a form, and the values still count from the given one.", "the_layer_alone_in_rev-vdW-DF2": {"copies_by_their_bonds": {"Cl to 2 Al": 8, "Cl to 1 Al": 5, "Cl to 3 Al": 1}, "it_rebuilds_the_face": "It moves atoms of the slab by up to about 1.7 Å."}, "search": "The learned potential PET-MAD began 18 scans and 40 guesses with the bonds half made, tried tops in 96 further arrangements of the spectators, and refined the lowest. DFT tried 3 of its lowest paths, and a lower one may exist. Moves between sites, of the spectators too, are taken to be faster than the step.", "known_errors": ["Against 15 barriers of small molecules on Ru, Rh, Ir and NiAl, derived from measurements (three are those of functionals that match molecular beams, one of them RPBE), the mean absolute error was 0.41 eV (46% of the mean size) in rev-vdW-DF2, 0.50 (55%) in r²SCAN+rVV10, 0.35 (39%) in optB88-vdW and 0.16 (18%) in RPBE. On average rev-vdW-DF2 put the 7 from the gas 0.56 eV (77%) too low, the 5 splittings on the surface 0.29 eV (31%) too low and the 3 recombinations 0.28 eV (22%) too high. In rev-vdW-DF2, 29 differences between them of over 0.2 eV (0.87 on average) were 58% off, and 86% had the right sign. So rev-vdW-DF2 missed our pass mark (0.2 eV and 25%, with differences under 50% off and 85% right in sign). RPBE met it. Trends between faces are barely tested. No measured case had a halogen, a precursor or a large ligand, or was on Mo or a silicide.", "That check is of clean faces. Among spectators only two values were checked, water's binding among O on Ru and CO's barrier to burning among O on Rh (with 0.44 of a layer, against the measured 0.5), and the mean absolute error was 0.18 eV (20% of the mean size) in rev-vdW-DF2, 0.33 (37%) in r²SCAN+rVV10, 0.18 (21%) in optB88-vdW and 0.27 (30%) in RPBE. These are too few for a pass.", "A lower arrangement may exist. A fragment that is no step's reactant has seldom had such a start.", "Of 161 random states and tops on covered faces, a search twice as long from another seed found one lower by over 0.1 eV for 29 (18%), by 1.12 eV at most, and only a higher one for 25. It found one for 1 of the 2 that had none.", "In 14 random cases with no spin in the narrower cells, VASP's r²SCAN+rVV10 gave the saddles' heights over their two ends within 0.008 eV of this program's on average (1.0% of their mean size), and 0.04 eV at worst."], "outcome": "The top is a saddle that was converged on DFT's forces, with a negative curvature along its mode. DFT relaxations from its two sides gave the structures before and after it. Those could stop at 0.05 eV/Å, so either may be a shelf and no true minimum. It's the highest point of a path of several stages, not all of which DFT followed.", "top_above_the_reactants_eV": {"covered": {"rev-vdW-DF2": 1.05, "r²SCAN+rVV10": 1.1, "optB88-vdW": 1.23, "RPBE": 1.25, "range": "0.20 eV, 17% of their mean size (0.18 eV without RPBE)"}, "clean": {"rev-vdW-DF2": 0.63, "r²SCAN+rVV10": 0.56, "optB88-vdW": 0.68, "RPBE": 0.73}}, "top_above_the_free_molecule_eV": {"covered": {"rev-vdW-DF2": 0.95, "r²SCAN+rVV10": 1.02, "optB88-vdW": 1.05, "RPBE": 1.2, "range": "0.25 eV, 24% of their mean size (0.10 eV without RPBE)", "signs": "agree"}, "clean": {"rev-vdW-DF2": 0.58, "r²SCAN+rVV10": 0.51, "optB88-vdW": 0.61, "RPBE": 0.74}}, "top_above_the_products_eV": {"covered": {"rev-vdW-DF2": 1.46, "r²SCAN+rVV10": 1.52, "optB88-vdW": 1.65, "RPBE": 1.39, "range": "0.26 eV, 17% of their mean size (0.19 eV without RPBE)"}, "clean": {"rev-vdW-DF2": 0.76, "r²SCAN+rVV10": 0.66, "optB88-vdW": 0.9, "RPBE": 0.81}}, "reaction_energy_eV": {"covered": {"rev-vdW-DF2": -0.41, "r²SCAN+rVV10": -0.41, "optB88-vdW": -0.42, "RPBE": -0.14, "range": "0.28 eV, 81% of their mean size (0.01 eV without RPBE)", "signs": "agree"}, "clean": {"rev-vdW-DF2": -0.13, "r²SCAN+rVV10": -0.1, "optB88-vdW": -0.22, "RPBE": -0.07}}, "rise_of_the_top_from_the_clean_face_eV": {"rev-vdW-DF2": 0.37, "r²SCAN+rVV10": 0.51, "optB88-vdW": 0.43, "RPBE": 0.46, "range": "0.14 eV, 32% of their mean size (0.14 eV without RPBE)", "signs": "agree"}, "rates": {"about": "By transition-state theory, at kT/h over the highest in free energy of the top and the two sides, with no tunnelling, diffusion or count of equivalent paths. Where two fragments meet, a constant is per site, and is to be multiplied by both coverages. The adsorbate's atoms vibrate harmonically on a rigid slab, with imaginary modes and those under 50 cm⁻¹ raised to that, which understates the entropy of what is loosely bound. They leave out the layer's own vibrations and the entropy of its arrangements.", "°C": [200, 300, 400], "forward": {"rev-vdW-DF2_zero_point_change_to_the_top_eV": -0.08, "rev-vdW-DF2_prefactor_over_the_top_at_300_°C_per_s": "5.0e+10", "log10_rate_constant_per_s": {"rev-vdW-DF2": [0.4, 2.1, 3.3], "r²SCAN+rVV10": [-0.1, 1.7, 2.9], "optB88-vdW": [-1.5, 0.5, 1.9], "RPBE": [-1.7, 0.4, 1.8], "range": [2.1, 1.7, 1.5], "range_without_RPBE": [1.9, 1.6, 1.4]}}, "backward": {"rev-vdW-DF2_zero_point_change_to_the_top_eV": -0.13, "rev-vdW-DF2_prefactor_over_the_top_at_300_°C_per_s": "1.8e+13", "log10_rate_constant_per_s": {"rev-vdW-DF2": [-1.0, 1.6, 3.4], "r²SCAN+rVV10": [-1.6, 1.1, 3.0], "optB88-vdW": [-3.1, -0.1, 1.9], "RPBE": [-0.3, 2.1, 3.9], "range": [2.8, 2.2, 2.0], "range_without_RPBE": [2.1, 1.7, 1.5]}}, "from_the_gas": {"about": "Of an ideal gas that is trapped at every collision, and then either leaves or takes this step, on 15 sites a nm². It assumes a free way to where the path begins, which may be a ready hole in the layer, so the real chance may be orders of magnitude lower.", "collisions_per_site_and_s_at_10_Pa": [57000.0, 52000.0, 48000.0], "log10_chance_per_collision_if_the_way_in_is_free": {"rev-vdW-DF2": [-11.2, -9.5, -8.3], "r²SCAN+rVV10": [-11.9, -10.1, -8.9], "optB88-vdW": [-12.3, -10.4, -9.1], "RPBE": [-13.9, -11.8, -10.2], "range": [2.7, 2.3, 1.9], "range_without_RPBE": [1.1, 0.9, 0.8]}}}, "in_rev-vdW-DF2": {"apart": {"H2*": "it lies clear of the slab", "H*": "H to 3 Al"}, "along_the_path": {"before": {"eV_against_the_top_on_the_structures_mesh": -0.08, "parting_H1–H2_Å": 0.85, "bonded": "H to 1 Al (×2)"}, "top": {"eV_against_the_top_on_the_structures_mesh": 0.0, "parting_H1–H2_Å": 0.98, "bonded": "H to 2 Al"}, "after": {"eV_against_the_top_on_the_structures_mesh": -0.92, "parting_H1–H2_Å": 2.55, "bonded": "H to 2 Al and 1 Cu; H to 2 Al"}}, "at_the_top": {"bonds_to_the_slab_Å": {"H2–Al(s)": [1.99, 2.01]}, "own_bonds_Å": {"H1–H2": 0.98}, "bader_charge_e": -0.68, "bader_charges_e": {"H1": -0.22, "H2": -0.46}, "work_function_eV": {"the_layer_alone": 5.3, "with_it": 5.34}, "wavenumbers_cm-1": "89 424 639 748 889 1048", "to_the_nearest_spectators_Å": ["H2–Cl(l) 2.64", "H2–Cl(l) 3.04", "H2–Cl(l) 3.36"], "structure_Å": "H1 0.00 0.00 -1.64; H2 0.15 -0.84 -1.15; Al(s) 1.49 -2.29 -0.79; Al(s) -1.41 -0.23 -0.08; Cl(l) 0.46 0.58 1.04; Cl(l) -1.49 -2.17 1.04; Cl(l) 1.66 -2.49 1.35"}}, "notes": ["The two faces' tops are bound in unlike ways, so their difference includes a change of path."], "doubts": ["Some of these results are doubtful; see the notes after them."], "notes_on_the_results": {"doubts": ["H2*, with the layer, moves an atom of the slab by about 1.88 Å, so it doesn't simply lie on the face as that was cut.", "H*, with the layer, moves an atom of the slab by about 1.78 Å, so it doesn't simply lie on the face as that was cut.", "On a rigid slab the saddle has no imaginary mode, so its lowest one is left out of the rates.", "The top, with the layer, moves an atom of the slab by about 1.68 Å, so it doesn't simply lie on the face as that was cut."]}, "run_times": ["a search for a fragment's layers with the learned potential PET-MAD (108 atoms): 1,717 s on 16 vCPUs (AMD EPYC).", "anneals by molecular dynamics, and relaxations with a learned potential, and not DFT (102 atoms): 121 s on one shared H100.", "relaxations with a learned potential, and not DFT (102 atoms): 2 s on one shared H100.", "rev-vdW-DF2 relaxation of a slab in our DFT code, 5 runs (102 atoms): 93 to 196 s each on 16 vCPUs (AMD EPYC).", "rev-vdW-DF2 single point on a slab in our DFT code, with a search for lower electronic states, 3 runs (102 to 104 atoms): 158 to 435 s each on 16 vCPUs (AMD EPYC, Intel Xeon).", "a search for a fragment's poses with the learned potential PET-MAD (90 atoms): 139 s on 16 vCPUs (AMD EPYC).", "a search for a step's saddles with the learned potential PET-MAD, 2 runs (90 to 104 atoms): 840 to 3,933 s each on 16 vCPUs (AMD EPYC, Intel Xeon).", "a search for a fragment's poses among spectators with the learned potential PET-MAD (104 atoms): 716 s on 16 vCPUs (Intel Xeon).", "rev-vdW-DF2 search for a saddle and its ends in our DFT code, with the learned potential PET-MAD choosing the steps (104 atoms): 2,081 s on 16 vCPUs (Intel Xeon).", "r²SCAN+rVV10 single point on a slab in our DFT code, with a search for lower electronic states, 2 runs (102 to 104 atoms): 102 to 160 s each on 16 vCPUs (AMD EPYC).", "optB88-vdW single point on a slab in our DFT code, with a search for lower electronic states, 2 runs (102 to 104 atoms): 49 to 116 s each on 16 vCPUs (AMD EPYC, Intel Xeon).", "RPBE single point on a slab in our DFT code, with a search for lower electronic states, 2 runs (102 to 104 atoms): 38 to 44 s each on 16 vCPUs (AMD EPYC, Intel Xeon).", "rev-vdW-DF2 force constants of an adsorbate by finite differences in our DFT code (104 atoms): 660 s on 16 vCPUs (Intel Xeon)."]}